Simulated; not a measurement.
{"material": "amorphous Be₀.₉Lu₀.₁O₀.₆₄N₀.₂₇ on GaN", "family": "amorphous insulators on GaN and silicon carbide", "design": {"channel": "GaN", "host": "Be", "guest": "Lu", "share": 0.1, "nitrogen": 0.3}, "what": "one periodic stack of amorphous Be₀.₉Lu₀.₁O₀.₆₄N₀.₂₇ and GaN(0001), with two interfaces", "formula": "Be72Ga120Lu8H18N144O57", "method": "Quenched from the melt with the learned potential PET-MAD, and partly relaxed in r²SCAN with the channel's inner planes held. The barriers use this stack's line-up, HSE06 edges for the channel, and dielectric-dependent PBE0 edges for the vibrating glass. The channel is two mirrored halves, whose backs are capped with hydrogen and face each other across a gap.", "check_against_measurements": {"summary": "Barriers for holes were compared with 18 photoemission values from three groups, mostly of simple oxides on GaN. A change of insulator within one group's values was 0.63 eV off, against 1.03 eV for predicting no change, but among the metal oxides alone it was hardly better than predicting no change. Barriers for electrons failed the same check (1.6 eV off, no better than no change), and oxynitrides, the interface's own dipole and the other properties are unchecked.", "properties": {"barrier for holes": {"bar": "missed, with an error in a change of 0.63 eV, where 0.5 was allowed and predicting no change gives 1.03", "least_change_taken_as_resolved": "0.65 eV"}}, "failed": {"barrier for electrons": "an error in a change of 1.63 eV, against a bar of 0.50 and 1.60 for predicting no change"}}, "known_limit": "Against 12 measured cases on GaN and SiC, ten of this method's conduction edges were within about 0.8 eV, as often high as low. MgO's was about 3 eV too low, and that of an oxide of Al and Ti 1.5 eV too high. So a change in the barrier for electrons between insulators was no better than predicting none.", "caveats": ["By our own rule, a cell is partly crystallised if its cations' strongest Bragg peak is over half a perfect crystal's. Glassy ones have 0.15 to 0.4 of it, and some lie between.", "The hybrid's gaps of these glasses can miss those of real films by about 2 eV either way. Silica's is 9.9 eV against a measured 8.9 (Afanas'ev and Stesmans, 2000), and MgO's barriers on GaN are 2.3 eV for holes and 0.1 for electrons, against a measured 1.2 and 2.8 (Supardan and colleagues, 2019)."], "quench_ps": 14.1, "partly_crystallised": false, "strongest_bragg_peak_of_the_cations": 0.2, "barriers_ev": {"electrons": 2.292, "holes": 0.297}, "r2scan_gap_at_one_k_point_ev": 1.651, "largest_force_left_ev_angstrom": 0.081, "structure_from_learned_potential": {"lattice_angstrom": [[9.567, 5.524, 0.0], [-9.567, 5.524, 0.0], [0.0, 0.0, 44.586]], "sites_fractional": [["Ga", 0.0025, 0.5046, 0.63], ["Ga", 0.1681, 0.8346, 0.6304], ["Ga", 0.0032, 0.0002, 0.6281], ["Ga", 0.1827, 0.342, 0.6315], ["Ga", 0.3356, 0.669, 0.6294], ["Ga", 0.3302, 0.1626, 0.6282], ["Ga", 0.5052, 0.514, 0.63], ["Ga", 0.6726, 0.8397, 0.6279], ["Ga", 0.5018, 0.0028, 0.631], ["Ga", 0.6761, 0.3377, 0.6279], ["Ga", 0.8391, 0.6706, 0.6281], ["Ga", 0.8367, 0.1664, 0.6273], ["N", 0.1695, 0.669, 0.6153], ["N", 0.3372, 0.0004, 0.6149], ["N", 0.1689, 0.171, 0.6148], ["N", 0.3398, 0.5072, 0.614], ["N", 0.5031, 0.8366, 0.6157], ["N", 0.5026, 0.339, 0.6183], ["N", 0.6725, 0.6726, 0.6149], ["N", 0.8373, 0.0016, 0.6131], ["N", 0.6687, 0.1681, 0.6149], ["N", 0.8381, 0.504, 0.6137], ["N", 0.0042, 0.8347, 0.6133], ["N", 0.0082, 0.3371, 0.6171], ["Ga", 0.167, 0.6672, 0.5714], ["Ga", 0.3337, 0.9991, 0.5712], ["Ga", 0.1664, 0.1675, 0.571], ["Ga", 0.3338, 0.5008, 0.5708], ["Ga", 0.5, 0.8337, 0.5714], ["Ga", 0.5001, 0.3344, 0.5718], ["Ga", 0.6676, 0.6674, 0.5708], ["Ga", 0.834, 0.9998, 0.5701], ["Ga", 0.6662, 0.166, 0.5709], ["Ga", 0.8346, 0.5009, 0.5705], ["Ga", 0.0009, 0.8336, 0.5705], ["Ga", 0.002, 0.3345, 0.5719], ["N", 0.0, 0.5, 0.5567], ["N", 0.1667, 0.8333, 0.5567], ["N", 0.0, 0.0, 0.5567], ["N", 0.1667, 0.3333, 0.5567], ["N", 0.3333, 0.6667, 0.5567], ["N", 0.3333, 0.1667, 0.5567], ["N", 0.5, 0.5, 0.5567], ["N", 0.6667, 0.8333, 0.5567], ["N", 0.5, 0.0, 0.5567], ["N", 0.6667, 0.3333, 0.5567], ["N", 0.8333, 0.6667, 0.5567], ["N", 0.8333, 0.1667, 0.5567], ["Ga", 0.0, 0.5, 0.5128], ["Ga", 0.1667, 0.8333, 0.5128], ["Ga", 0.0, 0.0, 0.5128], ["Ga", 0.1667, 0.3333, 0.5128], ["Ga", 0.3333, 0.6667, 0.5128], ["Ga", 0.3333, 0.1667, 0.5128], ["Ga", 0.5, 0.5, 0.5128], ["Ga", 0.6667, 0.8333, 0.5128], ["Ga", 0.5, 0.0, 0.5128], ["Ga", 0.6667, 0.3333, 0.5128], ["Ga", 0.8333, 0.6667, 0.5128], ["Ga", 0.8333, 0.1667, 0.5128], ["N", 0.1667, 0.6667, 0.4984], ["N", 0.3333, 1.0, 0.4984], ["N", 0.1667, 0.1667, 0.4984], ["N", 0.3333, 0.5, 0.4984], ["N", 0.5, 0.8333, 0.4984], ["N", 0.5, 0.3333, 0.4984], ["N", 0.6667, 0.6667, 0.4984], ["N", 0.8333, 1.0, 0.4984], ["N", 0.6667, 0.1667, 0.4984], ["N", 0.8333, 0.5, 0.4984], ["N", 0.0, 0.8333, 0.4984], ["N", 1.0, 0.3333, 0.4984], ["Ga", 0.1667, 0.6667, 0.4545], ["Ga", 0.3333, 1.0, 0.4545], ["Ga", 0.1667, 0.1667, 0.4545], ["Ga", 0.3333, 0.5, 0.4545], ["Ga", 0.5, 0.8333, 0.4545], ["Ga", 0.5, 0.3333, 0.4545], ["Ga", 0.6667, 0.6667, 0.4545], ["Ga", 0.8333, 1.0, 0.4545], ["Ga", 0.6667, 0.1667, 0.4545], ["Ga", 0.8333, 0.5, 0.4545], ["Ga", 0.0, 0.8333, 0.4545], ["Ga", 1.0, 0.3333, 0.4545], ["N", 0.0, 0.5, 0.4402], ["N", 0.1667, 0.8333, 0.4402], ["N", 0.0, 0.0, 0.4402], ["N", 0.1667, 0.3333, 0.4402], ["N", 0.3333, 0.6667, 0.4402], ["N", 0.3333, 0.1667, 0.4402], ["N", 0.5, 0.5, 0.4402], ["N", 0.6667, 0.8333, 0.4402], ["N", 0.5, 0.0, 0.4402], ["N", 0.6667, 0.3333, 0.4402], ["N", 0.8333, 0.6667, 0.4402], ["N", 0.8333, 0.1667, 0.4402], ["Ga", 0.0, 0.5, 0.3963], ["Ga", 0.1667, 0.8333, 0.3963], ["Ga", 0.0, 0.0, 0.3963], ["Ga", 0.1667, 0.3333, 0.3963], ["Ga", 0.3333, 0.6667, 0.3963], ["Ga", 0.3333, 0.1667, 0.3963], ["Ga", 0.5, 0.5, 0.3963], ["Ga", 0.6667, 0.8333, 0.3963], ["Ga", 0.5, 0.0, 0.3963], ["Ga", 0.6667, 0.3333, 0.3963], ["Ga", 0.8333, 0.6667, 0.3963], ["Ga", 0.8333, 0.1667, 0.3963], ["N", 0.1667, 0.6667, 0.3819], ["N", 0.3333, 1.0, 0.3819], ["N", 0.1667, 0.1667, 0.3819], ["N", 0.3333, 0.5, 0.3819], ["N", 0.5, 0.8333, 0.3819], ["N", 0.5, 0.3333, 0.3819], ["N", 0.6667, 0.6667, 0.3819], ["N", 0.8333, 1.0, 0.3819], ["N", 0.6667, 0.1667, 0.3819], ["N", 0.8333, 0.5, 0.3819], ["N", 0.0, 0.8333, 0.3819], ["N", 1.0, 0.3333, 0.3819], ["H", 0.3333, 1.0, 0.3591], ["H", 0.1667, 0.1667, 0.3591], ["H", 0.3333, 0.5, 0.3591], ["H", 0.5, 0.8333, 0.3591], ["H", 0.6667, 0.6667, 0.3591], ["H", 0.6667, 0.1667, 0.3591], ["H", 0.8333, 0.5, 0.3591], ["H", 0.0, 0.8333, 0.3591], ["H", 1.0, 0.3333, 0.3591], ["Ga", 0.9963, 0.5009, 0.9999], ["Ga", 0.1591, 0.8331, 0.0033], ["Ga", 0.9956, 0.9984, 0.9982], ["Ga", 0.1754, 0.334, 0.9975], ["Ga", 0.3285, 0.6629, 0.0021], ["Ga", 0.3309, 0.1632, 0.0003], ["Ga", 0.5017, 0.5082, 0.9971], ["Ga", 0.6653, 0.8343, 0.0071], ["Ga", 0.4896, 0.9962, 0.9987], ["Ga", 0.6615, 0.3369, 0.0001], ["Ga", 0.8322, 0.6669, 0.0029], ["Ga", 0.8261, 0.1728, 0.9962], ["N", 0.1637, 0.6672, 0.0151], ["N", 0.3284, 0.9984, 0.0158], ["N", 0.1624, 0.1633, 0.013], ["N", 0.3329, 0.4983, 0.0146], ["N", 0.4975, 0.8335, 0.0142], ["N", 0.4933, 0.3367, 0.0134], ["N", 0.6672, 0.669, 0.0158], ["N", 0.8314, 0.0062, 0.0124], ["N", 0.6575, 0.1642, 0.0135], ["N", 0.8304, 0.4999, 0.0161], ["N", 0.9938, 0.8351, 0.0159], ["N", 0.0035, 0.3329, 0.0121], ["Ga", 0.1656, 0.6661, 0.0588], ["Ga", 0.3335, 0.0005, 0.0589], ["Ga", 0.1664, 0.1667, 0.0575], ["Ga", 0.3332, 0.4985, 0.0581], ["Ga", 0.4984, 0.8339, 0.0591], ["Ga", 0.4993, 0.3341, 0.0576], ["Ga", 0.6662, 0.6649, 0.0595], ["Ga", 0.8354, 0.0032, 0.0581], ["Ga", 0.6657, 0.1664, 0.0574], ["Ga", 0.8331, 0.4993, 0.0591], ["Ga", 0.9992, 0.834, 0.0591], ["Ga", 0.0013, 0.3333, 0.0569], ["N", 0.0, 0.5, 0.0726], ["N", 0.1667, 0.8333, 0.0726], ["N", 0.0, 0.0, 0.0726], ["N", 0.1667, 0.3333, 0.0726], ["N", 0.3333, 0.6667, 0.0726], ["N", 0.3333, 0.1667, 0.0726], ["N", 0.5, 0.5, 0.0726], ["N", 0.6667, 0.8333, 0.0726], ["N", 0.5, 0.0, 0.0726], ["N", 0.6667, 0.3333, 0.0726], ["N", 0.8333, 0.6667, 0.0726], ["N", 0.8333, 0.1667, 0.0726], ["Ga", 0.0, 0.5, 0.1165], ["Ga", 0.1667, 0.8333, 0.1165], ["Ga", 0.0, 0.0, 0.1165], ["Ga", 0.1667, 0.3333, 0.1165], ["Ga", 0.3333, 0.6667, 0.1165], ["Ga", 0.3333, 0.1667, 0.1165], ["Ga", 0.5, 0.5, 0.1165], ["Ga", 0.6667, 0.8333, 0.1165], ["Ga", 0.5, 0.0, 0.1165], ["Ga", 0.6667, 0.3333, 0.1165], ["Ga", 0.8333, 0.6667, 0.1165], ["Ga", 0.8333, 0.1667, 0.1165], ["N", 0.1667, 0.6667, 0.1309], ["N", 0.3333, 1.0, 0.1309], ["N", 0.1667, 0.1667, 0.1309], ["N", 0.3333, 0.5, 0.1309], ["N", 0.5, 0.8333, 0.1309], ["N", 0.5, 0.3333, 0.1309], ["N", 0.6667, 0.6667, 0.1309], ["N", 0.8333, 1.0, 0.1309], ["N", 0.6667, 0.1667, 0.1309], ["N", 0.8333, 0.5, 0.1309], ["N", 0.0, 0.8333, 0.1309], ["N", 1.0, 0.3333, 0.1309], ["Ga", 0.1667, 0.6667, 0.1748], ["Ga", 0.3333, 1.0, 0.1748], ["Ga", 0.1667, 0.1667, 0.1748], ["Ga", 0.3333, 0.5, 0.1748], ["Ga", 0.5, 0.8333, 0.1748], ["Ga", 0.5, 0.3333, 0.1748], ["Ga", 0.6667, 0.6667, 0.1748], ["Ga", 0.8333, 1.0, 0.1748], ["Ga", 0.6667, 0.1667, 0.1748], ["Ga", 0.8333, 0.5, 0.1748], ["Ga", 0.0, 0.8333, 0.1748], ["Ga", 1.0, 0.3333, 0.1748], ["N", 0.0, 0.5, 0.1891], ["N", 0.1667, 0.8333, 0.1891], ["N", 0.0, 0.0, 0.1891], ["N", 0.1667, 0.3333, 0.1891], ["N", 0.3333, 0.6667, 0.1891], ["N", 0.3333, 0.1667, 0.1891], ["N", 0.5, 0.5, 0.1891], ["N", 0.6667, 0.8333, 0.1891], ["N", 0.5, 0.0, 0.1891], ["N", 0.6667, 0.3333, 0.1891], ["N", 0.8333, 0.6667, 0.1891], ["N", 0.8333, 0.1667, 0.1891], ["Ga", 0.0, 0.5, 0.233], ["Ga", 0.1667, 0.8333, 0.233], ["Ga", 0.0, 0.0, 0.233], ["Ga", 0.1667, 0.3333, 0.233], ["Ga", 0.3333, 0.6667, 0.233], ["Ga", 0.3333, 0.1667, 0.233], ["Ga", 0.5, 0.5, 0.233], ["Ga", 0.6667, 0.8333, 0.233], ["Ga", 0.5, 0.0, 0.233], ["Ga", 0.6667, 0.3333, 0.233], ["Ga", 0.8333, 0.6667, 0.233], ["Ga", 0.8333, 0.1667, 0.233], ["N", 0.1667, 0.6667, 0.2474], ["N", 0.3333, 1.0, 0.2474], ["N", 0.1667, 0.1667, 0.2474], ["N", 0.3333, 0.5, 0.2474], ["N", 0.5, 0.8333, 0.2474], ["N", 0.5, 0.3333, 0.2474], ["N", 0.6667, 0.6667, 0.2474], ["N", 0.8333, 1.0, 0.2474], ["N", 0.6667, 0.1667, 0.2474], ["N", 0.8333, 0.5, 0.2474], ["N", 0.0, 0.8333, 0.2474], ["N", 1.0, 0.3333, 0.2474], ["H", 0.3333, 1.0, 0.2702], ["H", 0.1667, 0.1667, 0.2702], ["H", 0.3333, 0.5, 0.2702], ["H", 0.5, 0.8333, 0.2702], ["H", 0.6667, 0.6667, 0.2702], ["H", 0.6667, 0.1667, 0.2702], ["H", 0.8333, 0.5, 0.2702], ["H", 0.0, 0.8333, 0.2702], ["H", 1.0, 0.3333, 0.2702], ["N", 0.4582, 0.7936, 0.78], ["N", 0.1792, 0.7269, 0.7699], ["Lu", 0.2633, 0.6454, 0.8032], ["O", 0.9839, 0.5161, 0.6717], ["Be", 0.8379, 0.8911, 0.8068], ["Be", 0.883, 0.1566, 0.9285], ["Be", 0.2356, 0.9944, 0.6866], ["O", 0.9804, 0.962, 0.9576], ["Be", 0.3683, 0.5278, 0.6839], ["N", 0.3654, 0.1302, 0.7669], ["Be", 0.9699, 0.9455, 0.8423], ["O", 0.7225, 0.725, 0.9137], ["Be", 0.9522, 0.3648, 0.9453], ["Be", 0.5948, 0.8944, 0.8003], ["Be", 0.9176, 0.4522, 0.805], ["Be", 0.528, 0.5355, 0.8121], ["O", 0.8292, 0.2757, 0.7143], ["Be", 0.712, 0.3164, 0.7045], ["O", 0.93, 0.0522, 0.8208], ["Be", 0.8037, 0.7286, 0.7391], ["O", 0.6, 0.34, 0.875], ["O", 0.2149, 0.219, 0.8071], ["Be", 0.5259, 0.324, 0.8415], ["O", 0.2768, 0.0219, 0.8222], ["Be", 0.7128, 0.8657, 0.9173], ["N", 0.1275, 0.7874, 0.8629], ["Be", 0.0776, 0.5899, 0.752], ["O", 0.331, 0.1299, 0.9582], ["O", 0.2115, 0.4408, 0.7713], ["Be", 0.6535, 0.2348, 0.8885], ["Be", 0.1337, 0.2778, 0.928], ["Be", 0.5083, 0.0298, 0.7108], ["Be", 0.2902, 0.9681, 0.9491], ["N", 0.6707, 0.7963, 0.808], ["O", 0.6238, 0.0982, 0.8684], ["O", 0.4384, 0.3482, 0.7283], ["N", 0.6738, 0.3684, 0.9585], ["N", 0.6261, 0.4663, 0.8187], ["Be", 0.5417, 0.7047, 0.7815], ["Be", 0.8621, 0.9937, 0.6808], ["N", 0.9088, 0.2287, 0.766], ["Be", 0.4974, 0.2556, 0.7459], ["Lu", 0.8035, 0.0529, 0.8622], ["O", 0.689, 0.8576, 0.6718], ["O", 0.9573, 0.8553, 0.813], ["O", 0.5392, 0.5672, 0.6739], ["Be", 0.7745, 0.5573, 0.8357], ["O", 0.7788, 0.3128, 0.8084], ["Be", 0.837, 0.749, 0.8887], ["Be", 0.4582, 0.321, 0.8873], ["Be", 0.9881, 0.8267, 0.9475], ["N", 0.381, 0.5192, 0.8241], ["Be", 0.648, 0.3308, 0.8009], ["Be", 0.0572, 0.1167, 0.7982], ["Be", 0.5134, 0.6811, 0.8985], ["Lu", 0.1707, 0.6733, 0.9383], ["O", 0.923, 0.2683, 0.8608], ["O", 0.8278, 0.8566, 0.8609], ["O", 0.8579, 0.6791, 0.6704], ["Be", 0.2261, 0.4927, 0.7373], ["O", 0.1192, 0.0343, 0.8579], ["N", 0.5464, 0.8083, 0.9223], ["O", 0.1965, 0.0302, 0.7183], ["Be", 0.7904, 0.1913, 0.7942], ["O", 0.5555, 0.7083, 0.8649], ["N", 0.4974, 0.5354, 0.7742], ["Be", 0.8427, 0.5302, 0.6826], ["N", 0.3492, 0.2732, 0.8602], ["Be", 0.7904, 0.1347, 0.7319], ["O", 0.0499, 0.3092, 0.6832], ["O", 0.9964, 0.8524, 0.9106], ["O", 0.6455, 0.9992, 0.7194], ["Be", 0.1281, 0.8568, 0.8951], ["Be", 0.9743, 0.6674, 0.8535], ["Lu", 0.4955, 0.3397, 0.6852], ["Be", 0.9335, 0.3736, 0.7415], ["O", 0.5285, 0.198, 0.8207], ["N", 0.9768, 0.5131, 0.9579], ["Be", 0.7609, 0.4594, 0.8829], ["Lu", 0.988, 0.7335, 0.7821], ["O", 0.8109, 0.363, 0.8975], ["O", 0.5149, 0.9907, 0.6725], ["O", 0.2379, 0.3234, 0.9556], ["O", 0.32, 0.1412, 0.6705], ["N", 0.3634, 0.9135, 0.7276], ["N", 0.8174, 0.2056, 0.955], ["N", 0.1526, 0.841, 0.6726], ["Be", 0.042, 0.4415, 0.692], ["N", 0.891, 0.0671, 0.7172], ["Be", 0.8279, 0.5106, 0.9551], ["Be", 0.9966, 0.8306, 0.6754], ["Be", 0.0571, 0.3636, 0.8444], ["Be", 0.6137, 0.1276, 0.8333], ["Be", 0.3111, 0.0181, 0.7397], ["Be", 0.3063, 0.3915, 0.8482], ["O", 0.2966, 0.3677, 0.6676], ["O", 0.0519, 0.4277, 0.8128], ["O", 0.7776, 0.4782, 0.7152], ["O", 0.7711, 0.616, 0.7639], ["O", 0.3307, 0.7195, 0.8473], ["N", 0.5317, 0.5778, 0.9574], ["Be", 0.6281, 0.4989, 0.7786], ["Be", 0.2538, 0.1483, 0.834], ["O", 0.5769, 0.1787, 0.9208], ["O", 0.6335, 0.3611, 0.7661], ["O", 0.9252, 0.5851, 0.8213], ["N", 0.9961, 0.9841, 0.6702], ["Be", 0.4635, 0.6807, 0.9463], ["O", 0.1554, 0.1552, 0.9132], ["Be", 0.8993, 0.2048, 0.6928], ["N", 0.8265, 0.6114, 0.87], ["O", 0.6702, 0.0533, 0.8109], ["Be", 0.9344, 0.3352, 0.8918], ["O", 0.185, 0.3974, 0.8638], ["Lu", 0.4867, 0.96, 0.9128], ["Be", 0.34, 0.455, 0.7901], ["O", 0.9619, 0.8213, 0.74], ["O", 0.7007, 0.7631, 0.722], ["Be", 0.6904, 0.6467, 0.9436], ["O", 0.424, 0.9542, 0.9597], ["Lu", 0.2349, 0.733, 0.6989], ["Be", 0.2145, 0.4829, 0.8942], ["Be", 0.7772, 0.482, 0.7498], ["Be", 0.1764, 0.9265, 0.8448], ["Lu", 0.1468, 0.1818, 0.6944], ["O", 0.4356, 0.3292, 0.9218], ["Be", 0.9839, 0.9986, 0.9212], ["Be", 0.4162, 0.4616, 0.9336], ["Be", 0.4435, 0.4805, 0.7401], ["N", 0.0775, 0.0927, 0.7629], ["N", 0.0978, 0.5088, 0.7249], ["Be", 0.2025, 0.1626, 0.8795], ["Be", 0.6508, 0.7136, 0.6885], ["N", 0.0317, 0.3301, 0.919], ["O", 0.3564, 0.5247, 0.7199], ["Be", 0.529, 0.2766, 0.9393], ["O", 0.3217, 0.6504, 0.9611], ["N", 0.8482, 0.0208, 0.9098], ["Be", 0.6491, 0.9879, 0.681], ["O", 0.1358, 0.8368, 0.9615], ["O", 0.3729, 0.5303, 0.9076], ["O", 0.5551, 0.2009, 0.715], ["Be", 0.7321, 0.9186, 0.7223], ["O", 0.1773, 0.6043, 0.8948], ["Be", 0.9675, 0.1291, 0.7497], ["Be", 0.682, 0.767, 0.8442], ["Be", 0.3951, 0.1021, 0.8002], ["Be", 0.3523, 0.8281, 0.7586], ["Be", 0.2388, 0.1581, 0.775], ["Be", 0.0653, 0.9751, 0.7396], ["Be", 0.2157, 0.708, 0.8683], ["Be", 0.4205, 0.6483, 0.8469], ["O", 0.6981, 0.3692, 0.669], ["Be", 0.7061, 0.2512, 0.9441], ["O", 0.8354, 0.6646, 0.9591], ["O", 0.3245, 0.6384, 0.6706], ["O", 0.9223, 0.49, 0.7651], ["O", 0.2683, 0.905, 0.914], ["Be", 0.2826, 0.2155, 0.9387], ["O", 0.8014, 0.1078, 0.6675], ["Be", 0.0549, 0.3515, 0.7831]]}, "structure_after_r2scan": {"lattice_angstrom": [[9.567, 5.524, 0.0], [-9.567, 5.524, 0.0], [0.0, 0.0, 44.586]], "sites_fractional": [["Ga", 0.0028, 0.5019, 0.6303], ["Ga", 0.1685, 0.8322, 0.6307], ["Ga", 0.003, 0.9972, 0.6285], ["Ga", 0.1825, 0.3389, 0.632], ["Ga", 0.3356, 0.666, 0.6299], ["Ga", 0.3305, 0.1601, 0.6286], ["Ga", 0.5047, 0.5107, 0.6305], ["Ga", 0.6728, 0.837, 0.6282], ["Ga", 0.5027, 0.0002, 0.6309], ["Ga", 0.6764, 0.3352, 0.628], ["Ga", 0.8393, 0.6679, 0.6284], ["Ga", 0.8372, 0.1639, 0.6277], ["N", 0.1698, 0.6664, 0.6155], ["N", 0.3377, 0.9984, 0.615], ["N", 0.1693, 0.1685, 0.615], ["N", 0.3398, 0.5045, 0.6142], ["N", 0.5032, 0.8335, 0.6157], ["N", 0.5028, 0.3365, 0.618], ["N", 0.6724, 0.6697, 0.6151], ["N", 0.8373, 0.9993, 0.6132], ["N", 0.6698, 0.1662, 0.6149], ["N", 0.8387, 0.5019, 0.6138], ["N", 0.0042, 0.8322, 0.6134], ["N", 0.0082, 0.3349, 0.6171], ["Ga", 0.167, 0.667, 0.5717], ["Ga", 0.3337, 0.999, 0.5714], ["Ga", 0.1665, 0.1673, 0.5713], ["Ga", 0.3338, 0.5006, 0.5711], ["Ga", 0.4999, 0.8333, 0.5716], ["Ga", 0.5, 0.3342, 0.5721], ["Ga", 0.6676, 0.6672, 0.5711], ["Ga", 0.834, 0.9996, 0.5703], ["Ga", 0.6664, 0.1659, 0.5711], ["Ga", 0.8348, 0.5009, 0.5707], ["Ga", 0.0009, 0.8333, 0.5707], ["Ga", 0.002, 0.3343, 0.5722], ["N", 0.0, 0.5, 0.5567], ["N", 0.1667, 0.8333, 0.5567], ["N", 0.0, 0.0, 0.5567], ["N", 0.1667, 0.3333, 0.5567], ["N", 0.3333, 0.6667, 0.5567], ["N", 0.3333, 0.1667, 0.5567], ["N", 0.5, 0.5, 0.5567], ["N", 0.6667, 0.8333, 0.5567], ["N", 0.5, 0.0, 0.5567], ["N", 0.6667, 0.3333, 0.5567], ["N", 0.8333, 0.6667, 0.5567], ["N", 0.8333, 0.1667, 0.5567], ["Ga", 0.0, 0.5, 0.5128], ["Ga", 0.1667, 0.8333, 0.5128], ["Ga", 0.0, 0.0, 0.5128], ["Ga", 0.1667, 0.3333, 0.5128], ["Ga", 0.3333, 0.6667, 0.5128], ["Ga", 0.3333, 0.1667, 0.5128], ["Ga", 0.5, 0.5, 0.5128], ["Ga", 0.6667, 0.8333, 0.5128], ["Ga", 0.5, 0.0, 0.5128], ["Ga", 0.6667, 0.3333, 0.5128], ["Ga", 0.8333, 0.6667, 0.5128], ["Ga", 0.8333, 0.1667, 0.5128], ["N", 0.1667, 0.6667, 0.4984], ["N", 0.3333, 1.0, 0.4984], ["N", 0.1667, 0.1667, 0.4984], ["N", 0.3333, 0.5, 0.4984], ["N", 0.5, 0.8333, 0.4984], ["N", 0.5, 0.3333, 0.4984], ["N", 0.6667, 0.6667, 0.4984], ["N", 0.8333, 1.0, 0.4984], ["N", 0.6667, 0.1667, 0.4984], ["N", 0.8333, 0.5, 0.4984], ["N", 0.0, 0.8333, 0.4984], ["N", 1.0, 0.3333, 0.4984], ["Ga", 0.1667, 0.6667, 0.4545], ["Ga", 0.3333, 1.0, 0.4545], ["Ga", 0.1667, 0.1667, 0.4545], ["Ga", 0.3333, 0.5, 0.4545], ["Ga", 0.5, 0.8333, 0.4545], ["Ga", 0.5, 0.3333, 0.4545], ["Ga", 0.6667, 0.6667, 0.4545], ["Ga", 0.8333, 1.0, 0.4545], ["Ga", 0.6667, 0.1667, 0.4545], ["Ga", 0.8333, 0.5, 0.4545], ["Ga", 0.0, 0.8333, 0.4545], ["Ga", 1.0, 0.3333, 0.4545], ["N", 0.0, 0.5, 0.4402], ["N", 0.1667, 0.8333, 0.4402], ["N", 0.0, 0.0, 0.4402], ["N", 0.1667, 0.3333, 0.4402], ["N", 0.3333, 0.6667, 0.4402], ["N", 0.3333, 0.1667, 0.4402], ["N", 0.5, 0.5, 0.4402], ["N", 0.6667, 0.8333, 0.4402], ["N", 0.5, 0.0, 0.4402], ["N", 0.6667, 0.3333, 0.4402], ["N", 0.8333, 0.6667, 0.4402], ["N", 0.8333, 0.1667, 0.4402], ["Ga", 0.0, 0.5, 0.3963], ["Ga", 0.1667, 0.8333, 0.3963], ["Ga", 0.0, 0.0, 0.3963], ["Ga", 0.1667, 0.3333, 0.3963], ["Ga", 0.3333, 0.6667, 0.3963], ["Ga", 0.3333, 0.1667, 0.3963], ["Ga", 0.5, 0.5, 0.3963], ["Ga", 0.6667, 0.8333, 0.3963], ["Ga", 0.5, 0.0, 0.3963], ["Ga", 0.6667, 0.3333, 0.3963], ["Ga", 0.8333, 0.6667, 0.3963], ["Ga", 0.8333, 0.1667, 0.3963], ["N", 0.1667, 0.6667, 0.3819], ["N", 0.3333, 1.0, 0.3819], ["N", 0.1667, 0.1667, 0.3819], ["N", 0.3333, 0.5, 0.3819], ["N", 0.5, 0.8333, 0.3819], ["N", 0.5, 0.3333, 0.3819], ["N", 0.6667, 0.6667, 0.3819], ["N", 0.8333, 1.0, 0.3819], ["N", 0.6667, 0.1667, 0.3819], ["N", 0.8333, 0.5, 0.3819], ["N", 0.0, 0.8333, 0.3819], ["N", 1.0, 0.3333, 0.3819], ["H", 0.3333, 1.0, 0.3591], ["H", 0.1667, 0.1667, 0.3591], ["H", 0.3333, 0.5, 0.3591], ["H", 0.5, 0.8333, 0.3591], ["H", 0.6667, 0.6667, 0.3591], ["H", 0.6667, 0.1667, 0.3591], ["H", 0.8333, 0.5, 0.3591], ["H", 0.0, 0.8333, 0.3591], ["H", 1.0, 0.3333, 0.3591], ["Ga", 0.995, 0.4996, 0.9994], ["Ga", 0.1584, 0.8324, 0.0029], ["Ga", 0.9943, 0.9971, 0.9981], ["Ga", 0.1739, 0.3317, 0.9973], ["Ga", 0.328, 0.6616, 0.0014], ["Ga", 0.3299, 0.1622, 0.0002], ["Ga", 0.5002, 0.5074, 0.9969], ["Ga", 0.6637, 0.8329, 0.0062], ["Ga", 0.4875, 0.994, 0.9982], ["Ga", 0.6594, 0.335, 0.9996], ["Ga", 0.8309, 0.6659, 0.0024], ["Ga", 0.8229, 0.1703, 0.9961], ["N", 0.1632, 0.6664, 0.0148], ["N", 0.3272, 0.9974, 0.0157], ["N", 0.1616, 0.1617, 0.0132], ["N", 0.3315, 0.4972, 0.0145], ["N", 0.496, 0.8319, 0.0141], ["N", 0.492, 0.3356, 0.0135], ["N", 0.6664, 0.6682, 0.0156], ["N", 0.8301, 0.0046, 0.0125], ["N", 0.655, 0.1628, 0.0135], ["N", 0.829, 0.4989, 0.0158], ["N", 0.9928, 0.8337, 0.0157], ["N", 0.002, 0.3316, 0.0119], ["Ga", 0.1656, 0.666, 0.0584], ["Ga", 0.3334, 0.0004, 0.0587], ["Ga", 0.1662, 0.1665, 0.0574], ["Ga", 0.333, 0.4984, 0.0578], ["Ga", 0.4982, 0.8338, 0.0587], ["Ga", 0.4991, 0.334, 0.0574], ["Ga", 0.6663, 0.6651, 0.0592], ["Ga", 0.835, 0.003, 0.0578], ["Ga", 0.6651, 0.1662, 0.0572], ["Ga", 0.8329, 0.4993, 0.0587], ["Ga", 0.9989, 0.8337, 0.0589], ["Ga", 0.0012, 0.3331, 0.0566], ["N", 0.0, 0.5, 0.0726], ["N", 0.1667, 0.8333, 0.0726], ["N", 0.0, 0.0, 0.0726], ["N", 0.1667, 0.3333, 0.0726], ["N", 0.3333, 0.6667, 0.0726], ["N", 0.3333, 0.1667, 0.0726], ["N", 0.5, 0.5, 0.0726], ["N", 0.6667, 0.8333, 0.0726], ["N", 0.5, 0.0, 0.0726], ["N", 0.6667, 0.3333, 0.0726], ["N", 0.8333, 0.6667, 0.0726], ["N", 0.8333, 0.1667, 0.0726], ["Ga", 0.0, 0.5, 0.1165], ["Ga", 0.1667, 0.8333, 0.1165], ["Ga", 0.0, 0.0, 0.1165], ["Ga", 0.1667, 0.3333, 0.1165], ["Ga", 0.3333, 0.6667, 0.1165], ["Ga", 0.3333, 0.1667, 0.1165], ["Ga", 0.5, 0.5, 0.1165], ["Ga", 0.6667, 0.8333, 0.1165], ["Ga", 0.5, 0.0, 0.1165], ["Ga", 0.6667, 0.3333, 0.1165], ["Ga", 0.8333, 0.6667, 0.1165], ["Ga", 0.8333, 0.1667, 0.1165], ["N", 0.1667, 0.6667, 0.1309], ["N", 0.3333, 1.0, 0.1309], ["N", 0.1667, 0.1667, 0.1309], ["N", 0.3333, 0.5, 0.1309], ["N", 0.5, 0.8333, 0.1309], ["N", 0.5, 0.3333, 0.1309], ["N", 0.6667, 0.6667, 0.1309], ["N", 0.8333, 1.0, 0.1309], ["N", 0.6667, 0.1667, 0.1309], ["N", 0.8333, 0.5, 0.1309], ["N", 0.0, 0.8333, 0.1309], ["N", 1.0, 0.3333, 0.1309], ["Ga", 0.1667, 0.6667, 0.1748], ["Ga", 0.3333, 1.0, 0.1748], ["Ga", 0.1667, 0.1667, 0.1748], ["Ga", 0.3333, 0.5, 0.1748], ["Ga", 0.5, 0.8333, 0.1748], ["Ga", 0.5, 0.3333, 0.1748], ["Ga", 0.6667, 0.6667, 0.1748], ["Ga", 0.8333, 1.0, 0.1748], ["Ga", 0.6667, 0.1667, 0.1748], ["Ga", 0.8333, 0.5, 0.1748], ["Ga", 0.0, 0.8333, 0.1748], ["Ga", 1.0, 0.3333, 0.1748], ["N", 0.0, 0.5, 0.1891], ["N", 0.1667, 0.8333, 0.1891], ["N", 0.0, 0.0, 0.1891], ["N", 0.1667, 0.3333, 0.1891], ["N", 0.3333, 0.6667, 0.1891], ["N", 0.3333, 0.1667, 0.1891], ["N", 0.5, 0.5, 0.1891], ["N", 0.6667, 0.8333, 0.1891], ["N", 0.5, 0.0, 0.1891], ["N", 0.6667, 0.3333, 0.1891], ["N", 0.8333, 0.6667, 0.1891], ["N", 0.8333, 0.1667, 0.1891], ["Ga", 0.0, 0.5, 0.233], ["Ga", 0.1667, 0.8333, 0.233], ["Ga", 0.0, 0.0, 0.233], ["Ga", 0.1667, 0.3333, 0.233], ["Ga", 0.3333, 0.6667, 0.233], ["Ga", 0.3333, 0.1667, 0.233], ["Ga", 0.5, 0.5, 0.233], ["Ga", 0.6667, 0.8333, 0.233], ["Ga", 0.5, 0.0, 0.233], ["Ga", 0.6667, 0.3333, 0.233], ["Ga", 0.8333, 0.6667, 0.233], ["Ga", 0.8333, 0.1667, 0.233], ["N", 0.1667, 0.6667, 0.2474], ["N", 0.3333, 1.0, 0.2474], ["N", 0.1667, 0.1667, 0.2474], ["N", 0.3333, 0.5, 0.2474], ["N", 0.5, 0.8333, 0.2474], ["N", 0.5, 0.3333, 0.2474], ["N", 0.6667, 0.6667, 0.2474], ["N", 0.8333, 1.0, 0.2474], ["N", 0.6667, 0.1667, 0.2474], ["N", 0.8333, 0.5, 0.2474], ["N", 0.0, 0.8333, 0.2474], ["N", 1.0, 0.3333, 0.2474], ["H", 0.3333, 1.0, 0.2702], ["H", 0.1667, 0.1667, 0.2702], ["H", 0.3333, 0.5, 0.2702], ["H", 0.5, 0.8333, 0.2702], ["H", 0.6667, 0.6667, 0.2702], ["H", 0.6667, 0.1667, 0.2702], ["H", 0.8333, 0.5, 0.2702], ["H", 0.0, 0.8333, 0.2702], ["H", 1.0, 0.3333, 0.2702], ["N", 0.4612, 0.7896, 0.7792], ["N", 0.1792, 0.72, 0.7689], ["Lu", 0.2661, 0.6426, 0.8028], ["O", 0.9836, 0.51, 0.6719], ["Be", 0.8447, 0.8903, 0.8063], ["Be", 0.8807, 0.154, 0.9288], ["Be", 0.2398, 0.9882, 0.6872], ["O", 0.9794, 0.9601, 0.9577], ["Be", 0.3655, 0.5202, 0.6842], ["N", 0.3658, 0.1194, 0.7672], ["Be", 0.9732, 0.9443, 0.8422], ["O", 0.711, 0.7182, 0.9123], ["Be", 0.9452, 0.3591, 0.9458], ["Be", 0.5982, 0.8909, 0.7997], ["Be", 0.9176, 0.447, 0.8056], ["Be", 0.5267, 0.5271, 0.812], ["O", 0.83, 0.2691, 0.7145], ["Be", 0.7129, 0.3096, 0.705], ["O", 0.9339, 0.05, 0.8208], ["Be", 0.8021, 0.7211, 0.7392], ["O", 0.5995, 0.336, 0.8752], ["O", 0.2179, 0.2111, 0.807], ["Be", 0.5256, 0.3192, 0.8417], ["O", 0.2803, 0.0158, 0.8231], ["Be", 0.7137, 0.8695, 0.9183], ["N", 0.1256, 0.7816, 0.8632], ["Be", 0.075, 0.5808, 0.7522], ["O", 0.333, 0.1307, 0.9581], ["O", 0.2107, 0.4332, 0.7717], ["Be", 0.6507, 0.2303, 0.8889], ["Be", 0.1289, 0.2741, 0.9281], ["Be", 0.5093, 0.0237, 0.7108], ["Be", 0.2883, 0.9666, 0.9486], ["N", 0.6778, 0.7959, 0.8067], ["O", 0.6247, 0.0963, 0.8688], ["O", 0.4342, 0.3379, 0.7287], ["N", 0.6693, 0.3663, 0.958], ["N", 0.626, 0.4605, 0.8187], ["Be", 0.5448, 0.7001, 0.7812], ["Be", 0.8617, 0.9868, 0.6811], ["N", 0.9087, 0.2224, 0.7665], ["Be", 0.4962, 0.2466, 0.7465], ["Lu", 0.8032, 0.0493, 0.8619], ["O", 0.6893, 0.8518, 0.6718], ["O", 0.9654, 0.8555, 0.8129], ["O", 0.5386, 0.562, 0.6741], ["Be", 0.7729, 0.5501, 0.836], ["O", 0.7786, 0.3069, 0.809], ["Be", 0.8347, 0.7462, 0.8879], ["Be", 0.458, 0.3169, 0.8874], ["Be", 0.987, 0.8254, 0.9473], ["N", 0.3839, 0.5175, 0.8243], ["Be", 0.648, 0.3255, 0.8011], ["Be", 0.0607, 0.1106, 0.7982], ["Be", 0.5419, 0.6876, 0.8986], ["Lu", 0.1684, 0.6719, 0.9381], ["O", 0.9258, 0.2656, 0.8614], ["O", 0.8313, 0.8543, 0.8606], ["O", 0.8585, 0.6737, 0.6704], ["Be", 0.2226, 0.483, 0.7378], ["O", 0.1212, 0.0308, 0.8584], ["N", 0.5485, 0.8098, 0.9227], ["O", 0.1972, 0.0237, 0.7184], ["Be", 0.7905, 0.1856, 0.7945], ["O", 0.563, 0.7143, 0.864], ["N", 0.4973, 0.5287, 0.774], ["Be", 0.8424, 0.5241, 0.6828], ["N", 0.3507, 0.2698, 0.8601], ["Be", 0.7891, 0.1277, 0.732], ["O", 0.0491, 0.302, 0.6829], ["O", 0.9917, 0.8485, 0.9106], ["O", 0.6451, 0.9931, 0.7192], ["Be", 0.1249, 0.8561, 0.8949], ["Be", 0.9727, 0.6623, 0.8538], ["Lu", 0.497, 0.3342, 0.6859], ["Be", 0.9333, 0.3655, 0.7421], ["O", 0.5293, 0.1939, 0.8209], ["N", 0.9729, 0.5102, 0.9576], ["Be", 0.7594, 0.4543, 0.8837], ["Lu", 0.988, 0.7271, 0.7819], ["O", 0.8083, 0.3571, 0.8985], ["O", 0.518, 0.988, 0.6719], ["O", 0.2308, 0.3166, 0.9562], ["O", 0.3211, 0.1359, 0.6706], ["N", 0.3637, 0.9068, 0.7267], ["N", 0.8082, 0.1993, 0.9552], ["N", 0.1523, 0.8356, 0.6727], ["Be", 0.0389, 0.4326, 0.6923], ["N", 0.8901, 0.061, 0.7174], ["Be", 0.8241, 0.5082, 0.955], ["Be", 0.9968, 0.8261, 0.6756], ["Be", 0.0605, 0.3629, 0.8454], ["Be", 0.6167, 0.126, 0.8334], ["Be", 0.3114, 0.0099, 0.7398], ["Be", 0.3099, 0.3903, 0.8484], ["O", 0.2967, 0.3615, 0.6675], ["O", 0.0531, 0.424, 0.8135], ["O", 0.7774, 0.471, 0.7154], ["O", 0.7708, 0.6089, 0.7638], ["O", 0.3334, 0.7185, 0.8469], ["N", 0.5316, 0.5764, 0.9573], ["Be", 0.6277, 0.4926, 0.7785], ["Be", 0.2565, 0.1429, 0.8342], ["O", 0.5707, 0.1741, 0.9208], ["O", 0.6329, 0.3538, 0.7663], ["O", 0.9235, 0.5801, 0.8216], ["N", 0.9964, 0.9794, 0.6704], ["Be", 0.4595, 0.6766, 0.9448], ["O", 0.155, 0.1533, 0.9132], ["Be", 0.8994, 0.1978, 0.6931], ["N", 0.8247, 0.6059, 0.8705], ["O", 0.6712, 0.0483, 0.8116], ["Be", 0.9327, 0.3298, 0.8925], ["O", 0.1902, 0.3979, 0.8646], ["Lu", 0.4822, 0.9553, 0.9118], ["Be", 0.3406, 0.4507, 0.7903], ["O", 0.9605, 0.8148, 0.7394], ["O", 0.6995, 0.7567, 0.7221], ["Be", 0.6888, 0.6453, 0.9432], ["O", 0.4192, 0.9498, 0.9594], ["Lu", 0.2288, 0.723, 0.6999], ["Be", 0.242, 0.5006, 0.8921], ["Be", 0.7769, 0.4748, 0.7501], ["Be", 0.1751, 0.9202, 0.8447], ["Lu", 0.1492, 0.1768, 0.6951], ["O", 0.4334, 0.3265, 0.9217], ["Be", 0.9832, 0.9974, 0.9211], ["Be", 0.4263, 0.4636, 0.9323], ["Be", 0.4385, 0.47, 0.7406], ["N", 0.0789, 0.0863, 0.7626], ["N", 0.0934, 0.4974, 0.7253], ["Be", 0.2033, 0.1604, 0.8796], ["Be", 0.6486, 0.7081, 0.6887], ["N", 0.0205, 0.318, 0.9204], ["O", 0.3516, 0.5134, 0.72], ["Be", 0.5212, 0.2687, 0.9396], ["O", 0.3182, 0.645, 0.9605], ["N", 0.8485, 0.0184, 0.91], ["Be", 0.6498, 0.9833, 0.681], ["O", 0.1337, 0.8357, 0.9614], ["O", 0.3888, 0.5357, 0.9068], ["O", 0.5561, 0.1948, 0.7151], ["Be", 0.7309, 0.9121, 0.7228], ["O", 0.19, 0.6079, 0.8952], ["Be", 0.9663, 0.121, 0.7502], ["Be", 0.6879, 0.7674, 0.8429], ["Be", 0.3967, 0.0946, 0.8007], ["Be", 0.354, 0.8224, 0.7581], ["Be", 0.2401, 0.1493, 0.775], ["Be", 0.0654, 0.9681, 0.7394], ["Be", 0.2189, 0.7072, 0.868], ["Be", 0.4267, 0.6504, 0.8465], ["O", 0.6988, 0.3643, 0.6689], ["Be", 0.7013, 0.2484, 0.9436], ["O", 0.8329, 0.6638, 0.9586], ["O", 0.3216, 0.6311, 0.6709], ["O", 0.9212, 0.4822, 0.7656], ["O", 0.2646, 0.9067, 0.9137], ["Be", 0.2797, 0.2143, 0.9388], ["O", 0.802, 0.102, 0.6676], ["Be", 0.0551, 0.346, 0.7839]]}, "definitions": "The barrier for holes is the channel's valence edge less the insulator's, and that for electrons is the insulator's conduction edge less the channel's. By our own rule, the glass's valence edge passes over one filled level for every 20 anions, which in oxides usually puts it 0.2 to 0.7 eV under the highest, and with nitrogen can put it further. Its conduction edge passes over up to as many empty levels that are spread over fewer than ten atoms.", "run_times": ["r²SCAN and HSE06 on the channel's crystal (4 atoms): 11 s on 16 vCPUs (Intel Xeon).", "melt, quench and vibrations of the glass with PET-MAD, 6 runs (153 atoms): 3,536 to 4,282 s each on 4 vCPUs (AMD EPYC).", "r²SCAN relaxation of the glass in the DFT code, 6 runs (153 atoms): 124 to 313 s each on 16 vCPUs (AMD EPYC, Intel Xeon).", "levels of the glass in the DFT code, once with HSE06 and twice with dielectric-dependent PBE0, 6 runs (153 atoms): 223 to 587 s each on 16 vCPUs (AMD EPYC).", "melt and quench of the insulator on the channel with PET-MAD, 10 runs (329 atoms): 925 to 2,318 s each on 16 vCPUs (AMD EPYC, Intel Xeon).", "r²SCAN relaxation of the stack in the DFT code, 10 runs (419 atoms): 372 to 817 s each on 16 vCPUs (AMD EPYC)."]}